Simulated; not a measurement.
{"formula": "Pd6GaSb2", "space_group": "P-62m", "property": "Mössbauer parameters", "of": {"nucleus": "121Sb"}, "method": {"name": "r²SCAN", "program": "dft", "known_error": "In our tests its isomer shifts missed 16 measured ones by 0.5 mm/s on average, and its quadrupole couplings missed 83 measured ones of various elements, three of them Sb's, by 10% in the median."}, "notes": ["The parameters are for atoms at rest. Velocities are for the γ ray of 37.13 keV. The coupling is eQVzz, for the ground level's tabulated quadrupole moment Q of −543 mb (Stone, IAEA, INDC(NDS)-0833, 2021).", "The isomer shift is against InSb, from the density at the nucleus by a straight line that is fitted to the measured shifts of 16 sites. In our tests that line put InSb itself at +0.47 mm/s, and not at zero. How well it ranks similar crystals hasn't been tested.", "Spin–orbit coupling is left out, which can move the gradients at and beside Sb. In our tests it moved some heavy elements' by next to nothing, and Bi's in Bi₂Se₃ by over half."], "structure": {"cell": {"a": 7.063, "c": 3.436}, "sites": [["Pd", "3f", 0.3809, 0, 0], ["Pd", "3g", 0.7376, 0, 0.5], ["Ga", "1a", 0, 0, 0], ["Sb", "2d", "1/3", "2/3", 0.5]], "relaxed_in": "r²SCAN", "starting_structure": "a calculated one from the Alexandria database"}, "values": {"sites": {"Sb": {"isomer_shift_mm_per_s": 1.08, "quadrupole_coupling_mm_per_s": -6.2, "Vzz_1e21_V_per_m2": 14.1, "asymmetry": 0, "Vzz_axis": "along c"}}}, "ground_state": {"method": "r²SCAN", "program": "dft", "energy_above_hull_meV_per_atom": 0, "magnetic_order": "none"}, "notes_on_the_results": {"notes": ["By Löwdin's projections, Sb's valence shell holds 1.58 s and 3.32 p electrons, of which the p orbital along the axis of Vzz holds 1.03 electrons, and the two across it 1.15 each on average. These counts move charge from anions to cations, so they compare only between sites with like neighbours, and to about 0.03 electron. In our tests an imbalance of under 0.2 electron followed the gradient poorly. In a few test crystals an s electron was worth about −19 mm/s of shift, and a p electron +1."]}, "run_times": {"this_property": ["r²SCAN single point with electric field gradients (9 atoms, 3,456 k-points): 26 s on 16 vCPUs (AMD EPYC).", "r²SCAN single point with electric field gradients (9 atoms, 1,539 k-points): 49 s on 4 vCPUs (AMD EPYC).", "r²SCAN single point (9 atoms, 686 k-points): 37 s on 4 vCPUs (AMD EPYC).", "Together these used 13 vCPU-minutes."]}}